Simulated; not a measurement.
{"formula": "Na3LiNiTeO6", "space_group": "C2", "property": "refractive index and optical absorption", "method": {"name": "r²SCAN+U by independent particles, moved to HSE06's gap, without excitons, local fields, phonons or spin–orbit coupling", "program": "dft", "known_error": "We have no test on magnets, and in our tests on 54 other crystals with direct gaps over 1.2 eV, it missed the refractive index measured below the gap by 3% on average."}, "notes": ["In a magnet one shift for all transitions is crude, and those within an ion's own shell, which colour many such crystals, are missing. If p, d or f levels of Te form a band edge, spin–orbit coupling mixes them, which can brighten a weak or forbidden transition, though not one that parity forbids, and can shrink the spread between polarisations.", "The onsets share the error of HSE06's gap. In our tests on 44 magnetic insulators of 3d metals, HSE06 missed the measured gap, mostly an edge of absorption, by 0.7 eV on average, and was usually too wide.", "The remaining notes are on the crystal's structure and ground state.", "In our tests on oxides of divalent Mn or Ni, the gap in r²SCAN with a U was mostly too narrow, by up to 1.8 eV.", "r²SCAN+U can choose the wrong magnetic order, or give one to a crystal that really has none."], "structure": {"cell": {"a": 5.405, "b": 9.332, "c": 5.479, "beta": 107.86}, "sites": [["Na", "2a", 0, 0, 0], ["Na", "2a", 0, 0.3258, 0], ["Na", "2b", 0, 0.4765, 0.5], ["Li", "2a", 0, 0.6765, 0], ["Ni", "2b", 0, 0.142, 0.5], ["Te", "2b", 0, 0.8091, 0.5], ["O", "4c", 0.1988, 0.9649, 0.7053], ["O", "4c", 0.2259, 0.794, 0.283], ["O", "4c", 0.229, 0.6682, 0.7191]], "relaxed_in": "r²SCAN+U (U = 2.4 eV on Ni)", "starting_structure": "a calculated one from the Open Quantum Materials Database"}, "values": {"refractive_index_at_long_wavelengths": 1.77, "electronic_permittivity": 3.15, "refractive_index_at_589_nm": 1.8, "refractive_index_at_589_nm_by_polarisation": {"nearly perpendicular to the ab plane": 1.77, "at 4° from a": 1.82, "along b": 1.82}, "birefringence_at_long_wavelengths": 0.042, "birefringence_at_589_nm": 0.046, "abbe_number": 38, "onset_of_direct_absorption_at_1_per_μm_eV": 4.87, "onset_above_band_gap_eV": 0.83, "onset_of_direct_absorption_at_10_per_μm_eV": 5.31, "direct_absorption_at_589_nm_per_μm": 0, "efficiency_of_an_ideal_solar_cell_0.5_μm_thick_by_direct_absorption_percent": 0.0}, "ground_state": {"method": "r²SCAN+U", "program": "dft", "energy_above_hull_meV_per_atom": 22, "magnetic_order": "antiferromagnetic"}, "notes_on_the_results": {"notes": ["Every transition is moved up by 1.04 eV, which makes the least direct gap 4.10 eV, as in HSE06. The band gap in HSE06 is 4.05 eV, and without phonons nothing is absorbed between the two.", "The transition across r²SCAN+U's least direct gap is weak: its Kane energy 2|p|²/m is 0.03 eV, as a mean over polarisations. The first transition at that point whose mean Kane energy is 1 eV or more lies 0.84 eV higher.", "Direct absorption that is under 1 per μm, but can still matter in a thick piece, begins at the least direct gap of 4.10 eV.", "Some polarisation reaches 1 per μm at 4.80 eV, and at 5.13 eV all of them do, a spread of 0.33 eV. The first polarisation lies at 9° from a and the last perpendicular to the ab plane, 88° apart.", "Up to 11 eV, the mean ε₂, smoothed by 0.1 eV, has peaks of 2.3 at 6.1 eV and 5.1 at 10.7 eV."]}, "run_times": {"this_property": ["HSE06 single point with band energies (24 atoms, 24 k-points, bands at 4 k-points, spin-polarised): 1.9 min on 16 vCPUs (Intel Xeon).", "r²SCAN+U single point with independent-particle optics (24 atoms, 144 k-points, 36-point k-mesh for the optics, 172 bands, k·p interpolation between the k-points, spin-polarised): 2.1 min on 16 vCPUs (Intel Xeon).", "r²SCAN+U single point with independent-particle optics (24 atoms, 144 k-points, 1 k-point for the optics, 46 empty bands, spin-polarised): 2.8 min on 16 vCPUs (Intel Xeon).", "Together these used 1.8 vCPU-hours."]}}